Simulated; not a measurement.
{"formula": "Ac2GaAlO6", "space_group": "Fm-3m", "property": "Bader charges", "method": {"name": "r²SCAN, with Bader's analysis of the density", "program": "our DFT code", "known_error": "In our tests on over 100 crystals, our DFT code's and VASP's mean charges of an element differed by 0.01 e in the median, and by about 0.3 e at most, in perchlorates, where our DFT code's match a calculation with all the electrons."}, "notes": ["A Bader charge is not an oxidation state: in a salt it's usually smaller, and in an alloy it also counts how the atoms share the space.", "Our own script averages the atoms' charges, and gives any maximum of the density on a bond between two like atoms of a non-metal or metalloid to those atoms.", "The values leave out spin–orbit coupling.", "The remaining notes are on the crystal's structure and ground state.", "The gap in r²SCAN is typically 20 to 30% too narrow, by our tests."], "values": {"mean_charges_e": {"Ga": 2.0, "Al": 2.59, "Ac": 2.28, "O": -1.52}, "mean_basin_volumes_Å3": {"Ga": 6.6, "Al": 3.2, "Ac": 19.1, "O": 11.8}}, "structure": {"cell": {"a": 7.803}, "sites": [["Ga", "4a", 0, 0, 0], ["Al", "4b", 0.5, 0.5, 0.5], ["Ac", "8c", 0.25, 0.25, 0.25], ["O", "24e", 0.2544, 0, 0]], "relaxed_in": "r²SCAN", "starting_structure": "a calculated one from the Alexandria database"}, "ground_state": {"method": "r²SCAN", "program": "our DFT code", "energy_above_hull_meV_per_atom": 0, "magnetic_order": "none"}, "run_times": {"this_property": ["Our DFT code, r²SCAN single point with Bader charges (10 atoms, 7×7×7 k-mesh): 12 s on 4 vCPUs (Intel Xeon)."]}}